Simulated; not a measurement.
{"material": "amorphous SiO₂/largely crystalline HfO₂ with an oxide layer of 75% Mo and 25% Ge", "family": "dipole layers between amorphous silica and largely crystalline hafnia", "design": {"dopant": "Ge", "codopant": "Mo", "share": 75}, "added_cations_1e14_per_cm2": {"Ge": 1.81, "Mo": 5.44}, "method": "Learned potentials made this structure. NEP89 quenched the two films, and PET-MAD relaxed them, and then, with every mass set to 25 u, melted the middle of the stack at 5000 K, held it at 3200 K for 4.5 ps, cooled it to 1400 K in 9 ps and then to 100 K, and relaxed it. r²SCAN at 500 eV (PAW, Γ point, dipole correction) then relaxed it for up to 12 steps, towards 0.12 eV/Å. Atoms tagged 0 stayed where the potentials put them, and those tagged 2 moved as one body. The undoped stacks' and crystalline oxides' values were calculated beforehand in the DFT code, with the same PAW files. A threshold shift is the vacuum step of a blank, which is the same stack with a layer of HfO₂, less this stack's.", "check_against_measurements": "This method missed its check: for six elements, differences between mean shifts were 0.32 V off, where 0.25 was allowed and predicting no change gives 0.44. That supports a large change's direction, and not its size. The other quantities are unchecked. No measured shift was compared for Ge. No measured shift was compared for Mo.", "limits": "There is no silicon channel, gate metal or fixed charge, and the layer was put at the interface by hand. The potentials have no explicit long-range electrostatics. PET-MAD's energies favour large dipoles more than r²SCAN's do, so it probably exaggerates differences between layers. The slab's free faces can set its gap. The melt's height is fixed by an assumed volume for each oxide, which the added thickness mostly repeats.", "note": "This is one small glass. Its step scatters from glass to glass by 0.6 to 1.2 V, depending on the layer, so only the mean of many is a prediction. A state's shares are as the DFT code divides it among the atoms, and another division would give other shares.", "zero_of_the_shifts": "The blank only adds HfO₂ to HfO₂, which should shift nothing, yet its vacuum step lies 0.26 ± 0.05 V from that of the stack with no layer, for an unknown cause. So the zero of these shifts is unsure by about that much, and those from the blank were mostly more negative than the measured ones. This layer's mean shift is negative from the blank and positive from the stack with no layer, so the calculation doesn't show which way it moves a threshold.", "threshold_shift_of_all_cells_V": {"mean": -0.179, "standard_error": 0.084, "cells": 123, "mean_from_the_stack_with_no_layer": 0.086}, "r2SCAN": {"vacuum_step_hafnia_less_silica_eV": -1.313, "slab_gap_eV": 2.996, "highest_filled_state_shares": {"Si": 0.0, "O": 0.96, "Hf": 0.02, "Mo": 0.02, "Ge": 0.0}, "lowest_empty_state_shares": {"Si": 0.0, "O": 0.37, "Hf": 0.04, "Mo": 0.59, "Ge": 0.0}, "threshold_shift_V": -0.292, "largest_force_left_eV_per_angstrom": 0.401, "dopants": {"Ge": {"effective_coordination_number": 3.89, "oxygen_bond_angstrom": 1.758, "share_of_its_oxygens_on_Si": 0.33, "share_of_its_oxygens_on_Hf": 0.17}, "Mo": {"effective_coordination_number": 3.81, "oxygen_bond_angstrom": 1.778, "share_of_its_oxygens_on_Si": 0.08, "share_of_its_oxygens_on_Hf": 0.56}}, "Si_O_Si_bridges": 46, "oxygens_on_one_Si": 4, "O_O_bonds": 0}, "structure_from_the_learned_potentials": {"cell_angstrom": [10.5, 10.5, 31.0], "elements": "Si Si O O Si O O Si O Si Si Si O O O O Si Si O O O O Si O O O O O Si O Si O O O O O Si O Si O Si O O O O O O O O O Si O Si Si Si Si O Si O O O O O Si Si O O O O O O Si O Hf O Hf O O O O O O O O O Hf O Hf Hf O O O O O O Hf Hf O Hf Hf O O O O O O Hf Hf O Hf Hf Hf O O Hf O Hf O O Hf O Hf O O Hf Hf O Hf O O O O O O Hf O O O O Hf O Hf O O O O Mo Ge O O O O O Mo O O Mo O Ge O O O O O O O O Mo Mo O O O O Mo", "tags": "011000010001101000101101010110100101011010111000000101110001111011010101222121111121211212211212111121122221112122212222222212112221112211221111111111111111111111111111111111", "positions_angstrom": [[4.136, 7.156, 6.584], [7.165, 9.909, 12.442], [7.722, 3.709, 11.559], [8.192, 3.64, 8.902], [0.783, 10.255, 6.236], [3.46, 0.611, 9.268], [5.888, 6.121, 8.803], [4.139, 6.398, 11.849], [10.328, 5.417, 8.181], [1.398, 2.364, 6.73], [1.23, 7.497, 6.155], [6.933, 6.924, 12.632], [8.388, 9.554, 11.395], [1.045, 3.868, 6.306], [2.531, 2.849, 10.262], [9.166, 0.664, 9.101], [3.33, 0.616, 7.661], [4.938, 7.411, 9.2], [5.498, 6.204, 12.684], [4.761, 0.127, 7.122], [5.151, 1.812, 13.357], [7.848, 5.779, 13.361], [5.347, 4.935, 7.781], [3.351, 0.81, 11.79], [4.253, 4.158, 8.69], [6.847, 8.467, 13.191], [7.31, 9.97, 7.337], [1.176, 6.483, 10.265], [8.84, 8.054, 10.915], [4.71, 5.647, 6.465], [8.852, 3.823, 10.383], [0.608, 2.029, 8.111], [0.932, 1.259, 5.601], [1.046, 0.665, 10.351], [3.703, 7.352, 8.143], [3.749, 4.96, 11.217], [5.804, 9.42, 7.405], [5.03, 2.594, 10.813], [8.007, 4.183, 13.097], [8.168, 1.87, 6.956], [10.453, 1.517, 9.511], [9.794, 10.191, 6.832], [7.46, 0.554, 13.586], [5.937, 0.078, 11.577], [3.105, 7.195, 12.814], [0.265, 6.257, 5.712], [1.03, 7.616, 7.785], [5.348, 8.243, 6.337], [2.071, 10.156, 7.254], [5.714, 8.797, 8.909], [7.937, 3.423, 7.329], [9.983, 2.686, 10.5], [8.584, 0.428, 7.579], [2.553, 1.22, 10.455], [3.935, 3.679, 10.225], [0.232, 6.132, 11.566], [6.418, 3.913, 7.152], [10.377, 4.962, 6.619], [2.784, 7.264, 5.727], [4.404, 7.467, 10.688], [9.966, 7.511, 11.978], [9.631, 5.169, 10.862], [7.168, 3.247, 14.096], [0.256, 6.779, 8.95], [4.9, 1.312, 11.848], [7.505, 7.124, 11.112], [2.973, 2.084, 7.031], [9.492, 7.744, 9.447], [0.846, 8.879, 5.385], [0.197, 5.101, 15.992], [8.918, 4.305, 6.374], [6.529, 1.763, 14.194], [3.519, 0.238, 25.551], [10.139, 7.236, 24.087], [6.005, 1.987, 23.787], [8.867, 5.552, 21.409], [6.003, 5.486, 23.795], [4.6, 7.235, 21.993], [5.258, 0.332, 18.14], [9.811, 1.951, 19.978], [8.08, 3.769, 18.132], [4.769, 8.953, 20.109], [0.754, 8.984, 23.795], [0.289, 3.402, 18.146], [0.751, 5.487, 23.801], [0.598, 7.422, 19.856], [7.409, 7.246, 21.637], [2.226, 1.987, 25.179], [5.942, 0.31, 20.218], [8.767, 3.735, 25.556], [8.728, 1.992, 23.592], [4.52, 1.921, 19.98], [9.928, 0.198, 21.913], [3.481, 1.993, 23.595], [6.385, 6.394, 18.38], [10.138, 3.736, 24.084], [3.239, 1.957, 21.502], [9.563, 2.528, 15.986], [9.143, 1.977, 18.005], [8.575, 1.851, 21.541], [6.004, 8.985, 23.792], [0.409, 0.114, 15.095], [9.428, 3.702, 22.005], [3.479, 8.984, 23.599], [3.517, 3.736, 25.554], [8.725, 5.485, 23.599], [2.225, 5.485, 25.184], [3.251, 8.966, 21.418], [7.368, 0.064, 21.699], [8.528, 8.946, 21.424], [2.225, 8.985, 25.183], [0.688, 0.263, 20.21], [8.768, 0.239, 25.546], [8.766, 7.236, 25.557], [7.474, 8.984, 25.18], [9.981, 7.32, 21.82], [10.142, 0.236, 24.079], [6.326, 3.735, 25.605], [3.476, 5.485, 23.597], [7.476, 1.987, 25.176], [3.516, 7.235, 25.552], [4.892, 0.237, 24.081], [6.328, 0.238, 25.605], [1.076, 3.734, 25.611], [3.295, 5.463, 21.534], [7.474, 5.485, 25.182], [1.859, 1.971, 19.89], [5.64, 3.743, 20.044], [1.079, 0.237, 25.605], [1.076, 7.238, 25.615], [6.326, 7.237, 25.608], [2.597, 4.546, 18.998], [4.646, 0.253, 21.933], [0.358, 0.61, 18.041], [4.888, 3.736, 24.08], [8.728, 8.982, 23.597], [4.665, 3.728, 21.915], [4.651, 5.588, 20.071], [0.754, 1.988, 23.792], [4.889, 7.234, 24.081], [2.118, 3.776, 21.546], [5.91, 7.239, 20.292], [7.234, 8.878, 19.645], [9.813, 9.132, 19.823], [9.07, 6.527, 19.258], [0.268, 5.215, 20.326], [0.025, 3.596, 15.0], [1.957, 6.633, 13.96], [0.999, 5.59, 12.884], [2.166, 9.319, 16.757], [7.782, 0.665, 18.975], [0.882, 7.581, 15.037], [2.124, 0.23, 21.699], [8.161, 9.478, 17.893], [8.555, 0.37, 16.781], [6.869, 2.306, 20.695], [4.968, 1.784, 17.193], [6.932, 8.779, 17.012], [1.314, 6.45, 16.401], [8.332, 6.061, 16.542], [5.41, 3.336, 18.001], [1.833, 9.094, 19.841], [1.512, 2.912, 14.656], [2.688, 5.873, 15.393], [6.124, 1.556, 15.748], [9.571, 3.819, 13.434], [1.261, 6.821, 18.047], [7.963, 5.61, 18.115], [1.223, 3.764, 19.601], [2.15, 7.083, 21.201], [7.233, 4.961, 20.441], [9.733, 8.627, 17.217], [3.357, 1.84, 16.714], [0.582, 9.891, 16.609]]}, "structure_after_r2SCAN": {"cell_angstrom": [10.5, 10.5, 31.0], "elements": "Si Si O O Si O O Si O Si Si Si O O O O Si Si O O O O Si O O O O O Si O Si O O O O O Si O Si O Si O O O O O O O O O Si O Si Si Si Si O Si O O O O O Si Si O O O O O O Si O Hf O Hf O O O O O O O O O Hf O Hf Hf O O O O O O Hf Hf O Hf Hf O O O O O O Hf Hf O Hf Hf Hf O O Hf O Hf O O Hf O Hf O O Hf Hf O Hf O O O O O O Hf O O O O Hf O Hf O O O O Mo Ge O O O O O Mo O O Mo O Ge O O O O O O O O Mo Mo O O O O Mo", "tags": "011000010001101000101101010110100101011010111000000101110001111011010101222121111121211212211212111121122221112122212222222212112221112211221111111111111111111111111111111111", "positions_angstrom": [[4.136, 7.156, 6.584], [7.212, 9.841, 12.376], [7.754, 3.65, 11.626], [8.192, 3.64, 8.902], [0.783, 10.255, 6.236], [3.46, 0.611, 9.268], [5.888, 6.121, 8.803], [4.181, 6.354, 11.847], [10.328, 5.417, 8.181], [1.398, 2.364, 6.73], [1.23, 7.497, 6.155], [6.98, 6.856, 12.674], [8.428, 9.47, 11.345], [1.045, 3.868, 6.306], [2.55, 2.828, 10.283], [9.166, 0.664, 9.101], [3.33, 0.616, 7.661], [4.938, 7.411, 9.2], [5.524, 6.189, 12.704], [4.761, 0.127, 7.122], [5.22, 1.712, 13.32], [7.863, 5.691, 13.422], [5.347, 4.935, 7.781], [3.375, 0.76, 11.782], [4.253, 4.158, 8.69], [6.911, 8.423, 13.182], [7.31, 9.97, 7.337], [1.197, 6.442, 10.234], [8.878, 7.961, 10.938], [4.71, 5.647, 6.465], [8.835, 3.78, 10.401], [0.608, 2.029, 8.111], [0.932, 1.259, 5.601], [1.052, 0.647, 10.347], [3.703, 7.352, 8.143], [3.828, 4.907, 11.222], [5.804, 9.42, 7.405], [5.058, 2.526, 10.782], [8.026, 4.088, 13.19], [8.168, 1.87, 6.956], [10.462, 1.503, 9.511], [9.794, 10.191, 6.832], [7.593, 0.534, 13.426], [5.954, -0.016, 11.53], [3.08, 7.057, 12.818], [0.265, 6.257, 5.712], [1.03, 7.616, 7.785], [5.348, 8.243, 6.337], [2.071, 10.156, 7.254], [5.714, 8.797, 8.909], [7.937, 3.423, 7.329], [9.976, 2.653, 10.514], [8.584, 0.428, 7.579], [2.558, 1.197, 10.469], [3.966, 3.634, 10.22], [0.263, 6.038, 11.519], [6.418, 3.913, 7.152], [10.377, 4.962, 6.619], [2.784, 7.264, 5.727], [4.415, 7.442, 10.696], [10.014, 7.411, 11.989], [9.619, 5.132, 10.823], [7.171, 3.133, 14.174], [0.256, 6.779, 8.95], [4.931, 1.233, 11.813], [7.551, 7.027, 11.151], [2.973, 2.084, 7.031], [9.498, 7.714, 9.454], [0.846, 8.879, 5.385], [0.798, 4.029, 16.052], [8.918, 4.305, 6.374], [6.598, 1.617, 14.149], [3.848, -0.849, 25.411], [10.468, 6.148, 23.948], [6.334, 0.899, 23.648], [9.223, 4.458, 21.26], [6.332, 4.398, 23.655], [4.972, 6.17, 21.838], [5.498, -0.604, 17.876], [10.016, 0.701, 19.798], [8.252, 2.593, 18.091], [5.154, 7.892, 19.94], [1.083, 7.897, 23.655], [0.465, 2.307, 18.097], [1.081, 4.399, 23.661], [0.979, 6.353, 19.798], [7.746, 6.179, 21.454], [2.555, 0.9, 25.04], [6.243, -0.728, 19.983], [9.097, 2.648, 25.416], [9.058, 0.904, 23.452], [4.814, 0.852, 19.819], [10.248, -0.875, 21.806], [3.81, 0.906, 23.456], [6.775, 5.302, 18.185], [10.468, 2.649, 23.945], [3.549, 0.878, 21.356], [9.684, 1.68, 15.799], [9.391, 0.846, 17.814], [8.881, 0.749, 21.406], [6.333, 7.898, 23.652], [0.731, -0.945, 14.976], [9.782, 2.602, 21.826], [3.809, 7.897, 23.459], [3.846, 2.648, 25.414], [9.055, 4.398, 23.459], [2.554, 4.397, 25.044], [3.631, 7.928, 21.276], [7.684, -1.05, 21.44], [8.867, 7.854, 21.278], [2.554, 7.897, 25.043], [1.003, -0.838, 20.073], [9.097, -0.849, 25.406], [9.095, 6.148, 25.418], [7.803, 7.897, 25.04], [10.308, 6.203, 21.721], [10.471, -0.851, 23.939], [6.656, 2.647, 25.466], [3.806, 4.398, 23.458], [7.805, 0.9, 25.036], [3.845, 6.148, 25.413], [5.221, -0.851, 23.941], [6.658, -0.85, 25.466], [1.406, 2.647, 25.472], [3.651, 4.42, 21.413], [7.803, 4.397, 25.043], [2.134, 0.898, 19.749], [5.98, 2.689, 19.936], [1.408, -0.85, 25.466], [1.405, 6.151, 25.475], [6.655, 6.149, 25.468], [2.873, 3.434, 18.684], [4.967, -0.819, 21.775], [0.584, -0.539, 17.874], [5.217, 2.648, 23.94], [9.057, 7.895, 23.458], [5.01, 2.658, 21.782], [4.952, 4.528, 19.909], [1.083, 0.9, 23.652], [5.218, 6.146, 23.942], [2.497, 2.73, 21.338], [6.266, 6.149, 20.098], [7.635, 7.725, 19.349], [10.24, 7.997, 19.802], [9.439, 5.332, 19.123], [0.679, 4.171, 20.217], [0.08, 2.847, 14.857], [2.051, 6.216, 13.901], [1.045, 5.354, 12.747], [2.471, 8.352, 16.663], [7.951, -0.426, 18.687], [0.936, 6.761, 15.212], [2.444, -0.836, 21.574], [8.274, 8.407, 17.561], [8.81, -0.683, 16.504], [7.178, 1.212, 20.548], [5.118, 0.928, 17.093], [7.062, 7.745, 16.62], [1.705, 5.508, 16.347], [8.768, 4.727, 16.383], [5.528, 2.456, 17.94], [2.236, 8.029, 19.719], [1.333, 2.04, 14.094], [2.976, 5.291, 15.107], [6.267, 1.07, 15.632], [9.573, 3.674, 13.547], [1.709, 5.866, 17.986], [8.315, 4.433, 17.986], [1.554, 2.702, 19.437], [2.5, 6.04, 21.15], [7.543, 3.916, 20.328], [9.867, 7.533, 17.153], [3.503, 0.953, 16.618], [0.834, 8.741, 16.448]]}, "run_times": ["melt and quench of 2 cells with the learned potential PET-MAD, 64 runs (174 atoms): 3,781 to 7,024 s each on 4 vCPUs (AMD EPYC, Intel Xeon).", "r²SCAN relaxation, 128 runs (174 atoms): 132 to 1,080 s each on 16 vCPUs (AMD EPYC, Intel Xeon).", "HSE06 single point, 3 runs (174 atoms): 662 to 1,084 s each on 16 vCPUs (AMD EPYC, Intel Xeon)."]}